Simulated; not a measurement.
{"material": "amorphous Ta₀.₉Er₀.₁O₂.₄ on GaN", "family": "amorphous insulators on GaN and silicon carbide", "design": {"channel": "GaN", "host": "Ta", "guest": "Er", "share": 0.1, "nitrogen": 0}, "what": "one periodic stack of amorphous Ta₀.₉Er₀.₁O₂.₄ and GaN(0001), with two interfaces", "formula": "Er3Ga120Ta27H18N120O81", "method": "Quenched from the melt with the learned potential PET-MAD, and partly relaxed in r²SCAN (our DFT code) with the channel's inner planes held. The barriers use this stack's line-up, HSE06 edges for the channel, and dielectric-dependent PBE0 edges for the vibrating glass. The channel is two mirrored halves, whose backs are capped with hydrogen and face each other across a gap.", "check_against_measurements": {"summary": "Barriers for holes were compared with 18 photoemission values from three groups, mostly of simple oxides on GaN. A change of insulator within one group's values was 0.63 eV off, against 1.03 eV for predicting no change, but among the metal oxides alone it was hardly better than predicting no change. Barriers for electrons failed the same check (1.6 eV off, no better than no change), and oxynitrides, the interface's own dipole and the other properties are unchecked.", "properties": {"barrier for holes": {"bar": "missed, with an error in a change of 0.63 eV, where 0.5 was allowed and predicting no change gives 1.03", "least_change_taken_as_resolved": "0.65 eV"}}, "failed": {"barrier for electrons": "an error in a change of 1.63 eV, against a bar of 0.50 and 1.60 for predicting no change"}}, "known_limit": "Against 12 measured cases on GaN and SiC, ten of this method's conduction edges were within about 0.8 eV, as often high as low. MgO's was about 3 eV too low, and that of an oxide of Al and Ti 1.5 eV too high. So a change in the barrier for electrons between insulators was no better than predicting none. Where our DFT code holds a lanthanide's 4f shell in the core, it uses pslibrary's PAW files with an added f projector. That projector was set by agreement with VASP, so a repeat in VASP isn't wholly independent.", "caveats": ["The learned potential treated Er as Y. DFT has Er with its 4f shell in the core, so the edges leave out any 4f levels.", "By our own rule, a cell is partly crystallised if its cations' strongest Bragg peak is over half a perfect crystal's. Glassy ones have 0.15 to 0.4 of it, and some lie between.", "The hybrid's gaps of these glasses can miss those of real films by about 2 eV either way. Silica's is 9.9 eV against a measured 8.9 (Afanas'ev and Stesmans, 2000), and MgO's barriers on GaN are 2.3 eV for holes and 0.1 for electrons, against a measured 1.2 and 2.8 (Supardan and colleagues, 2019)."], "against_photoemission": "This very pair wasn't compared. In the check's Ta₂O₅ on GaN, the insulator's conduction edge over the channel's valence edge is 0.78 eV above one group's measured value, and the barrier for holes is 0.44 eV above one group's measured value. This design may miss by another amount.", "quench_ps": 13.8, "partly_crystallised": false, "strongest_bragg_peak_of_the_cations": 0.226, "barriers_ev": {"electrons": 1.04, "holes": 1.427}, "r2scan_gap_at_one_k_point_ev": 2.228, "largest_force_left_ev_angstrom": 0.088, "structure_from_learned_potential": {"lattice_angstrom": [[9.567, 5.524, 0.0], [-9.567, 5.524, 0.0], [0.0, 0.0, 46.507]], "sites_fractional": [["Ga", 0.9991, 0.499, 0.6025], ["Ga", 0.1726, 0.8321, 0.6052], ["Ga", 0.989, 0.9894, 0.605], ["Ga", 0.1565, 0.3291, 0.6062], ["Ga", 0.3295, 0.6647, 0.5995], ["Ga", 0.3344, 0.1647, 0.6047], ["Ga", 0.4931, 0.4957, 0.6045], ["Ga", 0.6583, 0.8269, 0.6029], ["Ga", 0.4997, 0.9997, 0.6008], ["Ga", 0.6646, 0.3328, 0.6028], ["Ga", 0.8282, 0.6618, 0.6038], ["Ga", 0.8281, 0.1625, 0.6017], ["N", 0.1631, 0.6659, 0.5885], ["N", 0.3313, 0.9999, 0.5891], ["N", 0.1606, 0.1612, 0.5932], ["N", 0.3247, 0.491, 0.5898], ["N", 0.4983, 0.8317, 0.5878], ["N", 0.4963, 0.3329, 0.5897], ["N", 0.6609, 0.6607, 0.5896], ["N", 0.8272, 0.9926, 0.5892], ["N", 0.6657, 0.1679, 0.5886], ["N", 0.8325, 0.4995, 0.5898], ["N", 0.0007, 0.8294, 0.5917], ["N", 0.9958, 0.3304, 0.5892], ["Ga", 0.1658, 0.6672, 0.5471], ["Ga", 0.3325, 0.0, 0.5475], ["Ga", 0.1659, 0.1662, 0.5491], ["Ga", 0.3321, 0.4975, 0.5478], ["Ga", 0.5007, 0.8335, 0.5466], ["Ga", 0.4993, 0.3335, 0.5479], ["Ga", 0.6656, 0.6655, 0.5478], ["Ga", 0.8326, 0.9986, 0.5475], ["Ga", 0.6669, 0.1674, 0.547], ["Ga", 0.8333, 0.5001, 0.5477], ["Ga", 0.0007, 0.833, 0.5486], ["Ga", 0.0003, 0.3332, 0.5475], ["N", 0.0, 0.5, 0.5337], ["N", 0.1667, 0.8333, 0.5337], ["N", 0.0, 0.0, 0.5337], ["N", 0.1667, 0.3333, 0.5337], ["N", 0.3333, 0.6667, 0.5337], ["N", 0.3333, 0.1667, 0.5337], ["N", 0.5, 0.5, 0.5337], ["N", 0.6667, 0.8333, 0.5337], ["N", 0.5, 0.0, 0.5337], ["N", 0.6667, 0.3333, 0.5337], ["N", 0.8333, 0.6667, 0.5337], ["N", 0.8333, 0.1667, 0.5337], ["Ga", 0.0, 0.5, 0.4916], ["Ga", 0.1667, 0.8333, 0.4916], ["Ga", 0.0, 0.0, 0.4916], ["Ga", 0.1667, 0.3333, 0.4916], ["Ga", 0.3333, 0.6667, 0.4916], ["Ga", 0.3333, 0.1667, 0.4916], ["Ga", 0.5, 0.5, 0.4916], ["Ga", 0.6667, 0.8333, 0.4916], ["Ga", 0.5, 0.0, 0.4916], ["Ga", 0.6667, 0.3333, 0.4916], ["Ga", 0.8333, 0.6667, 0.4916], ["Ga", 0.8333, 0.1667, 0.4916], ["N", 0.1667, 0.6667, 0.4778], ["N", 0.3333, 1.0, 0.4778], ["N", 0.1667, 0.1667, 0.4778], ["N", 0.3333, 0.5, 0.4778], ["N", 0.5, 0.8333, 0.4778], ["N", 0.5, 0.3333, 0.4778], ["N", 0.6667, 0.6667, 0.4778], ["N", 0.8333, 1.0, 0.4778], ["N", 0.6667, 0.1667, 0.4778], ["N", 0.8333, 0.5, 0.4778], ["N", 0.0, 0.8333, 0.4778], ["N", 1.0, 0.3333, 0.4778], ["Ga", 0.1667, 0.6667, 0.4358], ["Ga", 0.3333, 1.0, 0.4358], ["Ga", 0.1667, 0.1667, 0.4358], ["Ga", 0.3333, 0.5, 0.4358], ["Ga", 0.5, 0.8333, 0.4358], ["Ga", 0.5, 0.3333, 0.4358], ["Ga", 0.6667, 0.6667, 0.4358], ["Ga", 0.8333, 1.0, 0.4358], ["Ga", 0.6667, 0.1667, 0.4358], ["Ga", 0.8333, 0.5, 0.4358], ["Ga", 0.0, 0.8333, 0.4358], ["Ga", 1.0, 0.3333, 0.4358], ["N", 0.0, 0.5, 0.422], ["N", 0.1667, 0.8333, 0.422], ["N", 0.0, 0.0, 0.422], ["N", 0.1667, 0.3333, 0.422], ["N", 0.3333, 0.6667, 0.422], ["N", 0.3333, 0.1667, 0.422], ["N", 0.5, 0.5, 0.422], ["N", 0.6667, 0.8333, 0.422], ["N", 0.5, 0.0, 0.422], ["N", 0.6667, 0.3333, 0.422], ["N", 0.8333, 0.6667, 0.422], ["N", 0.8333, 0.1667, 0.422], ["Ga", 0.0, 0.5, 0.3799], ["Ga", 0.1667, 0.8333, 0.3799], ["Ga", 0.0, 0.0, 0.3799], ["Ga", 0.1667, 0.3333, 0.3799], ["Ga", 0.3333, 0.6667, 0.3799], ["Ga", 0.3333, 0.1667, 0.3799], ["Ga", 0.5, 0.5, 0.3799], ["Ga", 0.6667, 0.8333, 0.3799], ["Ga", 0.5, 0.0, 0.3799], ["Ga", 0.6667, 0.3333, 0.3799], ["Ga", 0.8333, 0.6667, 0.3799], ["Ga", 0.8333, 0.1667, 0.3799], ["N", 0.1667, 0.6667, 0.3662], ["N", 0.3333, 1.0, 0.3662], ["N", 0.1667, 0.1667, 0.3662], ["N", 0.3333, 0.5, 0.3662], ["N", 0.5, 0.8333, 0.3662], ["N", 0.5, 0.3333, 0.3662], ["N", 0.6667, 0.6667, 0.3662], ["N", 0.8333, 1.0, 0.3662], ["N", 0.6667, 0.1667, 0.3662], ["N", 0.8333, 0.5, 0.3662], ["N", 0.0, 0.8333, 0.3662], ["N", 1.0, 0.3333, 0.3662], ["H", 0.3333, 1.0, 0.3442], ["H", 0.1667, 0.1667, 0.3442], ["H", 0.3333, 0.5, 0.3442], ["H", 0.5, 0.8333, 0.3442], ["H", 0.6667, 0.6667, 0.3442], ["H", 0.6667, 0.1667, 0.3442], ["H", 0.8333, 0.5, 0.3442], ["H", 0.0, 0.8333, 0.3442], ["H", 1.0, 0.3333, 0.3442], ["Ga", 0.9983, 0.5025, 0.0036], ["Ga", 0.1715, 0.8368, 0.9991], ["Ga", 0.9986, 0.9991, 0.9997], ["Ga", 0.1655, 0.3344, 0.0017], ["Ga", 0.3316, 0.6673, 0.0018], ["Ga", 0.3326, 0.1723, 0.0003], ["Ga", 0.5039, 0.5037, 0.0012], ["Ga", 0.6691, 0.8375, 0.9982], ["Ga", 0.5043, 0.0049, 0.0023], ["Ga", 0.668, 0.3367, 0.9981], ["Ga", 0.8344, 0.6682, 0.9989], ["Ga", 0.8372, 0.1672, 0.0002], ["N", 0.1663, 0.6709, 0.0151], ["N", 0.3353, 0.0064, 0.0137], ["N", 0.1635, 0.1665, 0.014], ["N", 0.335, 0.5007, 0.0144], ["N", 0.5014, 0.8342, 0.0135], ["N", 0.5024, 0.3355, 0.0137], ["N", 0.6693, 0.6715, 0.013], ["N", 0.8329, 0.9994, 0.0146], ["N", 0.6723, 0.1733, 0.0132], ["N", 0.8303, 0.5016, 0.0142], ["N", 0.0024, 0.8331, 0.0126], ["N", 0.0005, 0.3346, 0.0148], ["Ga", 0.1669, 0.668, 0.0565], ["Ga", 0.333, 0.0008, 0.0557], ["Ga", 0.1659, 0.1661, 0.0559], ["Ga", 0.3337, 0.4999, 0.0562], ["Ga", 0.5011, 0.8332, 0.0557], ["Ga", 0.5008, 0.3334, 0.0556], ["Ga", 0.6676, 0.6681, 0.0553], ["Ga", 0.8332, 0.9996, 0.0558], ["Ga", 0.6684, 0.1687, 0.0555], ["Ga", 0.8319, 0.5001, 0.0559], ["Ga", 0.0004, 0.833, 0.0551], ["Ga", 0.9999, 0.3327, 0.0564], ["N", 0.0, 0.5, 0.0696], ["N", 0.1667, 0.8333, 0.0696], ["N", 0.0, 0.0, 0.0696], ["N", 0.1667, 0.3333, 0.0696], ["N", 0.3333, 0.6667, 0.0696], ["N", 0.3333, 0.1667, 0.0696], ["N", 0.5, 0.5, 0.0696], ["N", 0.6667, 0.8333, 0.0696], ["N", 0.5, 0.0, 0.0696], ["N", 0.6667, 0.3333, 0.0696], ["N", 0.8333, 0.6667, 0.0696], ["N", 0.8333, 0.1667, 0.0696], ["Ga", 0.0, 0.5, 0.1117], ["Ga", 0.1667, 0.8333, 0.1117], ["Ga", 0.0, 0.0, 0.1117], ["Ga", 0.1667, 0.3333, 0.1117], ["Ga", 0.3333, 0.6667, 0.1117], ["Ga", 0.3333, 0.1667, 0.1117], ["Ga", 0.5, 0.5, 0.1117], ["Ga", 0.6667, 0.8333, 0.1117], ["Ga", 0.5, 0.0, 0.1117], ["Ga", 0.6667, 0.3333, 0.1117], ["Ga", 0.8333, 0.6667, 0.1117], ["Ga", 0.8333, 0.1667, 0.1117], ["N", 0.1667, 0.6667, 0.1255], ["N", 0.3333, 1.0, 0.1255], ["N", 0.1667, 0.1667, 0.1255], ["N", 0.3333, 0.5, 0.1255], ["N", 0.5, 0.8333, 0.1255], ["N", 0.5, 0.3333, 0.1255], ["N", 0.6667, 0.6667, 0.1255], ["N", 0.8333, 1.0, 0.1255], ["N", 0.6667, 0.1667, 0.1255], ["N", 0.8333, 0.5, 0.1255], ["N", 0.0, 0.8333, 0.1255], ["N", 1.0, 0.3333, 0.1255], ["Ga", 0.1667, 0.6667, 0.1675], ["Ga", 0.3333, 1.0, 0.1675], ["Ga", 0.1667, 0.1667, 0.1675], ["Ga", 0.3333, 0.5, 0.1675], ["Ga", 0.5, 0.8333, 0.1675], ["Ga", 0.5, 0.3333, 0.1675], ["Ga", 0.6667, 0.6667, 0.1675], ["Ga", 0.8333, 1.0, 0.1675], ["Ga", 0.6667, 0.1667, 0.1675], ["Ga", 0.8333, 0.5, 0.1675], ["Ga", 0.0, 0.8333, 0.1675], ["Ga", 1.0, 0.3333, 0.1675], ["N", 0.0, 0.5, 0.1813], ["N", 0.1667, 0.8333, 0.1813], ["N", 0.0, 0.0, 0.1813], ["N", 0.1667, 0.3333, 0.1813], ["N", 0.3333, 0.6667, 0.1813], ["N", 0.3333, 0.1667, 0.1813], ["N", 0.5, 0.5, 0.1813], ["N", 0.6667, 0.8333, 0.1813], ["N", 0.5, 0.0, 0.1813], ["N", 0.6667, 0.3333, 0.1813], ["N", 0.8333, 0.6667, 0.1813], ["N", 0.8333, 0.1667, 0.1813], ["Ga", 0.0, 0.5, 0.2234], ["Ga", 0.1667, 0.8333, 0.2234], ["Ga", 0.0, 0.0, 0.2234], ["Ga", 0.1667, 0.3333, 0.2234], ["Ga", 0.3333, 0.6667, 0.2234], ["Ga", 0.3333, 0.1667, 0.2234], ["Ga", 0.5, 0.5, 0.2234], ["Ga", 0.6667, 0.8333, 0.2234], ["Ga", 0.5, 0.0, 0.2234], ["Ga", 0.6667, 0.3333, 0.2234], ["Ga", 0.8333, 0.6667, 0.2234], ["Ga", 0.8333, 0.1667, 0.2234], ["N", 0.1667, 0.6667, 0.2371], ["N", 0.3333, 1.0, 0.2371], ["N", 0.1667, 0.1667, 0.2371], ["N", 0.3333, 0.5, 0.2371], ["N", 0.5, 0.8333, 0.2371], ["N", 0.5, 0.3333, 0.2371], ["N", 0.6667, 0.6667, 0.2371], ["N", 0.8333, 1.0, 0.2371], ["N", 0.6667, 0.1667, 0.2371], ["N", 0.8333, 0.5, 0.2371], ["N", 0.0, 0.8333, 0.2371], ["N", 1.0, 0.3333, 0.2371], ["H", 0.3333, 1.0, 0.2591], ["H", 0.1667, 0.1667, 0.2591], ["H", 0.3333, 0.5, 0.2591], ["H", 0.5, 0.8333, 0.2591], ["H", 0.6667, 0.6667, 0.2591], ["H", 0.6667, 0.1667, 0.2591], ["H", 0.8333, 0.5, 0.2591], ["H", 0.0, 0.8333, 0.2591], ["H", 1.0, 0.3333, 0.2591], ["O", 0.7968, 0.5457, 0.8124], ["Ta", 0.9136, 0.7499, 0.8201], ["O", 0.6601, 0.3445, 0.6417], ["O", 0.3911, 0.0795, 0.9152], ["O", 0.7821, 0.0897, 0.9067], ["O", 0.4, 0.7929, 0.8219], ["O", 0.433, 0.833, 0.9132], ["O", 0.3407, 0.6653, 0.6383], ["O", 0.6551, 0.5868, 0.9066], ["O", 0.6597, 0.2362, 0.7566], ["O", 0.0145, 0.5713, 0.855], ["Ta", 0.3731, 0.9301, 0.9368], ["O", 0.2589, 0.1245, 0.8692], ["Ta", 0.8481, 0.5595, 0.7095], ["O", 0.162, 0.5317, 0.8045], ["O", 0.846, 0.6626, 0.8631], ["Ta", 0.0726, 0.0303, 0.8764], ["O", 0.4256, 0.032, 0.7959], ["O", 0.5093, 0.3487, 0.8496], ["O", 0.9977, 0.5386, 0.6977], ["O", 0.8172, 0.6433, 0.9593], ["O", 0.089, 0.0515, 0.7394], ["Ta", 0.942, 0.9977, 0.7647], ["O", 0.2479, 0.776, 0.87], ["O", 0.2461, 0.9628, 0.6941], ["O", 0.6805, 0.4255, 0.696], ["O", 0.8067, 0.6727, 0.6432], ["Ta", 0.2295, 0.109, 0.7081], ["O", 0.5154, 0.12, 0.6869], ["O", 0.2425, 0.5527, 0.8576], ["Er", 0.6013, 0.8555, 0.7234], ["O", 0.694, 0.8632, 0.9586], ["O", 0.3967, 0.3272, 0.9065], ["O", 0.7209, 0.7616, 0.8333], ["O", 0.5285, 0.7102, 0.8744], ["O", 0.1096, 0.318, 0.6461], ["O", 0.962, 0.2798, 0.6922], ["O", 0.4924, 0.0809, 0.8622], ["O", 0.9933, 0.4879, 0.9643], ["O", 0.4744, 0.9421, 0.7398], ["Ta", 0.0564, 0.6941, 0.8872], ["O", 0.7949, 0.9644, 0.689], ["O", 0.8308, 0.53, 0.7498], ["O", 0.2702, 0.5247, 0.6873], ["O", 0.2245, 0.8413, 0.6434], ["Er", 0.0471, 0.3088, 0.818], ["O", 0.6655, 0.2496, 0.8195], ["O", 0.631, 0.7848, 0.6428], ["O", 0.3155, 0.5235, 0.9159], ["O", 0.5773, 0.778, 0.7742], ["Ta", 0.7563, 0.3986, 0.7818], ["Ta", 0.0846, 0.4478, 0.6724], ["O", 0.899, 0.5519, 0.9098], ["Ta", 0.5208, 0.2738, 0.6701], ["Ta", 0.4755, 0.089, 0.7568], ["O", 0.6457, 0.3377, 0.8959], ["Ta", 0.9361, 0.1231, 0.6692], ["O", 0.8245, 0.8778, 0.8969], ["O", 0.9289, 0.9549, 0.6447], ["O", 0.4367, 0.8121, 0.6866], ["O", 0.8833, 0.2931, 0.8569], ["Ta", 0.1991, 0.6688, 0.8297], ["O", 0.0323, 0.1164, 0.9094], ["O", 0.373, 0.172, 0.6437], ["Ta", 0.3447, 0.3709, 0.9412], ["O", 0.0234, 0.5083, 0.6416], ["O", 0.6029, 0.6932, 0.693], ["O", 0.4704, 0.5714, 0.8172], ["O", 0.3834, 0.2809, 0.6967], ["O", 0.5108, 0.9947, 0.6395], ["O", 0.2529, 0.2937, 0.8124], ["O", 0.9976, 0.9168, 0.8429], ["O", 0.0872, 0.7553, 0.8159], ["O", 0.667, 0.3585, 0.9583], ["Ta", 0.3492, 0.6664, 0.8888], ["O", 0.0732, 0.868, 0.8954], ["O", 0.4661, 0.4965, 0.645], ["O", 0.099, 0.1222, 0.6845], ["O", 0.6606, 0.9764, 0.8238], ["O", 0.1789, 0.3627, 0.9607], ["Ta", 0.8481, 0.0055, 0.9392], ["O", 0.2137, 0.8584, 0.9601], ["Ta", 0.7813, 0.7917, 0.6673], ["Ta", 0.9385, 0.2198, 0.8875], ["O", 0.8645, 0.7323, 0.6997], ["O", 0.0277, 0.1667, 0.8573], ["O", 0.8618, 0.1507, 0.9617], ["O", 0.5449, 0.3642, 0.7869], ["O", 0.8304, 0.1413, 0.6404], ["Ta", 0.4564, 0.2171, 0.8847], ["O", 0.8976, 0.8268, 0.7851], ["O", 0.4995, 0.5025, 0.9607], ["O", 0.9816, 0.9867, 0.9607], ["O", 0.977, 0.1337, 0.7902], ["O", 0.8963, 0.3713, 0.7924], ["Ta", 0.711, 0.7215, 0.8769], ["O", 0.7947, 0.9834, 0.7454], ["O", 0.2917, 0.6471, 0.9635], ["O", 0.1657, 0.6536, 0.9147], ["O", 0.5133, 0.0141, 0.9628], ["Er", 0.7793, 0.4206, 0.8547], ["Ta", 0.4406, 0.3893, 0.8153], ["Ta", 0.5648, 0.7715, 0.8123], ["O", 0.3209, 0.2191, 0.9623], ["Ta", 0.5513, 0.0619, 0.8263], ["O", 0.0315, 0.3713, 0.9119], ["Ta", 0.379, 0.9289, 0.6683], ["Ta", 0.4423, 0.6316, 0.6653], ["O", 0.345, 0.128, 0.7435], ["Ta", 0.1391, 0.5084, 0.9421], ["Ta", 0.7375, 0.5059, 0.9318]]}, "structure_after_r2scan": {"lattice_angstrom": [[9.567, 5.524, 0.0], [-9.567, 5.524, 0.0], [0.0, 0.0, 46.507]], "sites_fractional": [["Ga", 1.0, 0.4989, 0.6023], ["Ga", 0.1737, 0.8328, 0.6055], ["Ga", 0.9905, 0.9902, 0.6049], ["Ga", 0.1569, 0.3291, 0.6062], ["Ga", 0.3305, 0.6652, 0.5997], ["Ga", 0.3358, 0.1658, 0.6048], ["Ga", 0.4937, 0.4967, 0.6045], ["Ga", 0.6594, 0.8271, 0.603], ["Ga", 0.5002, 0.9996, 0.6006], ["Ga", 0.6654, 0.3335, 0.6026], ["Ga", 0.8291, 0.6626, 0.6035], ["Ga", 0.8286, 0.1623, 0.6021], ["N", 0.1644, 0.6666, 0.5886], ["N", 0.3322, 0.0004, 0.5891], ["N", 0.1618, 0.1618, 0.5931], ["N", 0.3251, 0.4916, 0.5899], ["N", 0.4994, 0.8319, 0.5878], ["N", 0.4972, 0.334, 0.5896], ["N", 0.6615, 0.6612, 0.5895], ["N", 0.8281, 0.9928, 0.5893], ["N", 0.6665, 0.1682, 0.5886], ["N", 0.8336, 0.5002, 0.5897], ["N", 0.002, 0.8301, 0.5916], ["N", 0.9962, 0.33, 0.5892], ["Ga", 0.166, 0.6674, 0.5472], ["Ga", 0.3325, 0.0001, 0.5476], ["Ga", 0.1661, 0.1663, 0.5491], ["Ga", 0.3321, 0.4976, 0.5479], ["Ga", 0.5008, 0.8336, 0.5466], ["Ga", 0.4994, 0.3337, 0.5479], ["Ga", 0.6656, 0.6656, 0.5478], ["Ga", 0.8326, 0.9987, 0.5476], ["Ga", 0.6671, 0.1674, 0.5471], ["Ga", 0.8335, 0.5003, 0.5477], ["Ga", 0.0009, 0.8331, 0.5486], ["Ga", 0.0003, 0.3332, 0.5476], ["N", 0.0, 0.5, 0.5337], ["N", 0.1667, 0.8333, 0.5337], ["N", 0.0, 0.0, 0.5337], ["N", 0.1667, 0.3333, 0.5337], ["N", 0.3333, 0.6667, 0.5337], ["N", 0.3333, 0.1667, 0.5337], ["N", 0.5, 0.5, 0.5337], ["N", 0.6667, 0.8333, 0.5337], ["N", 0.5, 0.0, 0.5337], ["N", 0.6667, 0.3333, 0.5337], ["N", 0.8333, 0.6667, 0.5337], ["N", 0.8333, 0.1667, 0.5337], ["Ga", 0.0, 0.5, 0.4916], ["Ga", 0.1667, 0.8333, 0.4916], ["Ga", 0.0, 0.0, 0.4916], ["Ga", 0.1667, 0.3333, 0.4916], ["Ga", 0.3333, 0.6667, 0.4916], ["Ga", 0.3333, 0.1667, 0.4916], ["Ga", 0.5, 0.5, 0.4916], ["Ga", 0.6667, 0.8333, 0.4916], ["Ga", 0.5, 0.0, 0.4916], ["Ga", 0.6667, 0.3333, 0.4916], ["Ga", 0.8333, 0.6667, 0.4916], ["Ga", 0.8333, 0.1667, 0.4916], ["N", 0.1667, 0.6667, 0.4778], ["N", 0.3333, 1.0, 0.4778], ["N", 0.1667, 0.1667, 0.4778], ["N", 0.3333, 0.5, 0.4778], ["N", 0.5, 0.8333, 0.4778], ["N", 0.5, 0.3333, 0.4778], ["N", 0.6667, 0.6667, 0.4778], ["N", 0.8333, 1.0, 0.4778], ["N", 0.6667, 0.1667, 0.4778], ["N", 0.8333, 0.5, 0.4778], ["N", 0.0, 0.8333, 0.4778], ["N", 1.0, 0.3333, 0.4778], ["Ga", 0.1667, 0.6667, 0.4358], ["Ga", 0.3333, 1.0, 0.4358], ["Ga", 0.1667, 0.1667, 0.4358], ["Ga", 0.3333, 0.5, 0.4358], ["Ga", 0.5, 0.8333, 0.4358], ["Ga", 0.5, 0.3333, 0.4358], ["Ga", 0.6667, 0.6667, 0.4358], ["Ga", 0.8333, 1.0, 0.4358], ["Ga", 0.6667, 0.1667, 0.4358], ["Ga", 0.8333, 0.5, 0.4358], ["Ga", 0.0, 0.8333, 0.4358], ["Ga", 1.0, 0.3333, 0.4358], ["N", 0.0, 0.5, 0.422], ["N", 0.1667, 0.8333, 0.422], ["N", 0.0, 0.0, 0.422], ["N", 0.1667, 0.3333, 0.422], ["N", 0.3333, 0.6667, 0.422], ["N", 0.3333, 0.1667, 0.422], ["N", 0.5, 0.5, 0.422], ["N", 0.6667, 0.8333, 0.422], ["N", 0.5, 0.0, 0.422], ["N", 0.6667, 0.3333, 0.422], ["N", 0.8333, 0.6667, 0.422], ["N", 0.8333, 0.1667, 0.422], ["Ga", 0.0, 0.5, 0.3799], ["Ga", 0.1667, 0.8333, 0.3799], ["Ga", 0.0, 0.0, 0.3799], ["Ga", 0.1667, 0.3333, 0.3799], ["Ga", 0.3333, 0.6667, 0.3799], ["Ga", 0.3333, 0.1667, 0.3799], ["Ga", 0.5, 0.5, 0.3799], ["Ga", 0.6667, 0.8333, 0.3799], ["Ga", 0.5, 0.0, 0.3799], ["Ga", 0.6667, 0.3333, 0.3799], ["Ga", 0.8333, 0.6667, 0.3799], ["Ga", 0.8333, 0.1667, 0.3799], ["N", 0.1667, 0.6667, 0.3662], ["N", 0.3333, 1.0, 0.3662], ["N", 0.1667, 0.1667, 0.3662], ["N", 0.3333, 0.5, 0.3662], ["N", 0.5, 0.8333, 0.3662], ["N", 0.5, 0.3333, 0.3662], ["N", 0.6667, 0.6667, 0.3662], ["N", 0.8333, 1.0, 0.3662], ["N", 0.6667, 0.1667, 0.3662], ["N", 0.8333, 0.5, 0.3662], ["N", 0.0, 0.8333, 0.3662], ["N", 1.0, 0.3333, 0.3662], ["H", 0.3333, 1.0, 0.3442], ["H", 0.1667, 0.1667, 0.3442], ["H", 0.3333, 0.5, 0.3442], ["H", 0.5, 0.8333, 0.3442], ["H", 0.6667, 0.6667, 0.3442], ["H", 0.6667, 0.1667, 0.3442], ["H", 0.8333, 0.5, 0.3442], ["H", 0.0, 0.8333, 0.3442], ["H", 1.0, 0.3333, 0.3442], ["Ga", 0.0008, 0.5029, 0.0032], ["Ga", 0.1727, 0.8375, 0.9986], ["Ga", 0.0007, 0.9998, 0.9995], ["Ga", 0.1681, 0.3357, 0.0015], ["Ga", 0.3345, 0.6696, 0.0012], ["Ga", 0.3342, 0.1724, 0.0002], ["Ga", 0.5055, 0.5041, 0.0012], ["Ga", 0.6714, 0.8379, 0.9979], ["Ga", 0.5048, 0.0039, 0.0017], ["Ga", 0.6698, 0.3368, 0.9981], ["Ga", 0.8369, 0.6683, 0.9987], ["Ga", 0.8387, 0.1673, 0.9997], ["N", 0.1686, 0.6715, 0.0148], ["N", 0.3371, 0.0066, 0.0135], ["N", 0.1656, 0.1678, 0.0139], ["N", 0.3371, 0.5026, 0.0142], ["N", 0.5043, 0.8348, 0.0135], ["N", 0.5043, 0.3361, 0.0136], ["N", 0.6718, 0.6718, 0.0127], ["N", 0.8349, 0.0, 0.0144], ["N", 0.673, 0.1724, 0.0128], ["N", 0.8328, 0.5017, 0.014], ["N", 0.004, 0.8338, 0.0125], ["N", 0.0023, 0.3348, 0.0145], ["Ga", 0.1672, 0.6681, 0.0562], ["Ga", 0.3333, 0.0007, 0.0556], ["Ga", 0.166, 0.1663, 0.0559], ["Ga", 0.3339, 0.5004, 0.0561], ["Ga", 0.5013, 0.8333, 0.0557], ["Ga", 0.5009, 0.3334, 0.0556], ["Ga", 0.668, 0.6683, 0.0552], ["Ga", 0.8333, 0.9996, 0.0557], ["Ga", 0.6683, 0.1684, 0.0553], ["Ga", 0.8323, 0.5002, 0.0558], ["Ga", 0.0006, 0.8331, 0.055], ["Ga", 1.0, 0.3327, 0.0562], ["N", 0.0, 0.5, 0.0696], ["N", 0.1667, 0.8333, 0.0696], ["N", 0.0, 0.0, 0.0696], ["N", 0.1667, 0.3333, 0.0696], ["N", 0.3333, 0.6667, 0.0696], ["N", 0.3333, 0.1667, 0.0696], ["N", 0.5, 0.5, 0.0696], ["N", 0.6667, 0.8333, 0.0696], ["N", 0.5, 0.0, 0.0696], ["N", 0.6667, 0.3333, 0.0696], ["N", 0.8333, 0.6667, 0.0696], ["N", 0.8333, 0.1667, 0.0696], ["Ga", 0.0, 0.5, 0.1117], ["Ga", 0.1667, 0.8333, 0.1117], ["Ga", 0.0, 0.0, 0.1117], ["Ga", 0.1667, 0.3333, 0.1117], ["Ga", 0.3333, 0.6667, 0.1117], ["Ga", 0.3333, 0.1667, 0.1117], ["Ga", 0.5, 0.5, 0.1117], ["Ga", 0.6667, 0.8333, 0.1117], ["Ga", 0.5, 0.0, 0.1117], ["Ga", 0.6667, 0.3333, 0.1117], ["Ga", 0.8333, 0.6667, 0.1117], ["Ga", 0.8333, 0.1667, 0.1117], ["N", 0.1667, 0.6667, 0.1255], ["N", 0.3333, 1.0, 0.1255], ["N", 0.1667, 0.1667, 0.1255], ["N", 0.3333, 0.5, 0.1255], ["N", 0.5, 0.8333, 0.1255], ["N", 0.5, 0.3333, 0.1255], ["N", 0.6667, 0.6667, 0.1255], ["N", 0.8333, 1.0, 0.1255], ["N", 0.6667, 0.1667, 0.1255], ["N", 0.8333, 0.5, 0.1255], ["N", 0.0, 0.8333, 0.1255], ["N", 1.0, 0.3333, 0.1255], ["Ga", 0.1667, 0.6667, 0.1675], ["Ga", 0.3333, 1.0, 0.1675], ["Ga", 0.1667, 0.1667, 0.1675], ["Ga", 0.3333, 0.5, 0.1675], ["Ga", 0.5, 0.8333, 0.1675], ["Ga", 0.5, 0.3333, 0.1675], ["Ga", 0.6667, 0.6667, 0.1675], ["Ga", 0.8333, 1.0, 0.1675], ["Ga", 0.6667, 0.1667, 0.1675], ["Ga", 0.8333, 0.5, 0.1675], ["Ga", 0.0, 0.8333, 0.1675], ["Ga", 1.0, 0.3333, 0.1675], ["N", 0.0, 0.5, 0.1813], ["N", 0.1667, 0.8333, 0.1813], ["N", 0.0, 0.0, 0.1813], ["N", 0.1667, 0.3333, 0.1813], ["N", 0.3333, 0.6667, 0.1813], ["N", 0.3333, 0.1667, 0.1813], ["N", 0.5, 0.5, 0.1813], ["N", 0.6667, 0.8333, 0.1813], ["N", 0.5, 0.0, 0.1813], ["N", 0.6667, 0.3333, 0.1813], ["N", 0.8333, 0.6667, 0.1813], ["N", 0.8333, 0.1667, 0.1813], ["Ga", 0.0, 0.5, 0.2234], ["Ga", 0.1667, 0.8333, 0.2234], ["Ga", 0.0, 0.0, 0.2234], ["Ga", 0.1667, 0.3333, 0.2234], ["Ga", 0.3333, 0.6667, 0.2234], ["Ga", 0.3333, 0.1667, 0.2234], ["Ga", 0.5, 0.5, 0.2234], ["Ga", 0.6667, 0.8333, 0.2234], ["Ga", 0.5, 0.0, 0.2234], ["Ga", 0.6667, 0.3333, 0.2234], ["Ga", 0.8333, 0.6667, 0.2234], ["Ga", 0.8333, 0.1667, 0.2234], ["N", 0.1667, 0.6667, 0.2371], ["N", 0.3333, 1.0, 0.2371], ["N", 0.1667, 0.1667, 0.2371], ["N", 0.3333, 0.5, 0.2371], ["N", 0.5, 0.8333, 0.2371], ["N", 0.5, 0.3333, 0.2371], ["N", 0.6667, 0.6667, 0.2371], ["N", 0.8333, 1.0, 0.2371], ["N", 0.6667, 0.1667, 0.2371], ["N", 0.8333, 0.5, 0.2371], ["N", 0.0, 0.8333, 0.2371], ["N", 1.0, 0.3333, 0.2371], ["H", 0.3333, 1.0, 0.2591], ["H", 0.1667, 0.1667, 0.2591], ["H", 0.3333, 0.5, 0.2591], ["H", 0.5, 0.8333, 0.2591], ["H", 0.6667, 0.6667, 0.2591], ["H", 0.6667, 0.1667, 0.2591], ["H", 0.8333, 0.5, 0.2591], ["H", 0.0, 0.8333, 0.2591], ["H", 1.0, 0.3333, 0.2591], ["O", 0.8067, 0.5471, 0.8134], ["Ta", 0.9267, 0.7519, 0.8205], ["O", 0.6636, 0.3479, 0.6414], ["O", 0.4006, 0.0675, 0.9154], ["O", 0.7967, 0.0926, 0.9058], ["O", 0.4126, 0.7878, 0.8222], ["O", 0.449, 0.8326, 0.9109], ["O", 0.3469, 0.6705, 0.6384], ["O", 0.6699, 0.5834, 0.9066], ["O", 0.6803, 0.2432, 0.7565], ["O", 0.0249, 0.5722, 0.8543], ["Ta", 0.3693, 0.9089, 0.9364], ["O", 0.2765, 0.1272, 0.8694], ["Ta", 0.8526, 0.5607, 0.7101], ["O", 0.1793, 0.5332, 0.8039], ["O", 0.8641, 0.6665, 0.8638], ["Ta", 0.0903, 0.0352, 0.8763], ["O", 0.4473, 0.0336, 0.7964], ["O", 0.5267, 0.3469, 0.8508], ["O", 0.0005, 0.5392, 0.6973], ["O", 0.8276, 0.6427, 0.959], ["O", 0.1052, 0.0625, 0.7415], ["Ta", 0.9552, 0.0048, 0.7661], ["O", 0.2584, 0.7739, 0.8692], ["O", 0.2519, 0.9667, 0.6941], ["O", 0.6859, 0.4263, 0.6962], ["O", 0.8097, 0.6748, 0.6428], ["Ta", 0.2378, 0.1132, 0.7089], ["O", 0.5224, 0.1227, 0.6861], ["O", 0.249, 0.5489, 0.8575], ["Er", 0.6162, 0.8617, 0.7232], ["O", 0.6996, 0.8611, 0.9582], ["O", 0.4131, 0.3257, 0.9075], ["O", 0.7384, 0.7635, 0.8341], ["O", 0.5388, 0.7023, 0.873], ["O", 0.1114, 0.3153, 0.6462], ["O", 0.9637, 0.2796, 0.6922], ["O", 0.5078, 0.0822, 0.8624], ["O", 0.0045, 0.4914, 0.9637], ["O", 0.4986, 0.9552, 0.7392], ["Ta", 0.068, 0.6963, 0.8866], ["O", 0.7979, 0.9654, 0.6891], ["O", 0.8393, 0.5339, 0.7507], ["O", 0.2722, 0.525, 0.6871], ["O", 0.2284, 0.8436, 0.6435], ["Er", 0.0659, 0.3148, 0.8185], ["O", 0.6877, 0.2537, 0.8202], ["O", 0.636, 0.7879, 0.6429], ["O", 0.3252, 0.5229, 0.9156], ["O", 0.5916, 0.7829, 0.7746], ["Ta", 0.7727, 0.4024, 0.7825], ["Ta", 0.086, 0.4479, 0.6726], ["O", 0.914, 0.5518, 0.9096], ["Ta", 0.5265, 0.2771, 0.6701], ["Ta", 0.495, 0.0974, 0.7574], ["O", 0.6625, 0.3347, 0.8963], ["Ta", 0.9412, 0.1245, 0.6694], ["O", 0.8331, 0.8774, 0.8975], ["O", 0.9345, 0.9573, 0.6448], ["O", 0.4454, 0.8157, 0.6866], ["O", 0.8985, 0.2959, 0.8569], ["Ta", 0.2098, 0.6686, 0.829], ["O", 0.0469, 0.12, 0.9093], ["O", 0.3784, 0.1767, 0.6435], ["Ta", 0.3521, 0.3703, 0.9409], ["O", 0.0274, 0.5068, 0.6413], ["O", 0.6077, 0.6968, 0.6931], ["O", 0.4942, 0.5701, 0.816], ["O", 0.3887, 0.2846, 0.6966], ["O", 0.5124, 0.9953, 0.6393], ["O", 0.2676, 0.2971, 0.8137], ["O", 0.0156, 0.9212, 0.8429], ["O", 0.0994, 0.7549, 0.8147], ["O", 0.6745, 0.3559, 0.9582], ["Ta", 0.3628, 0.6646, 0.8879], ["O", 0.0879, 0.8712, 0.895], ["O", 0.4694, 0.5011, 0.6449], ["O", 0.1024, 0.1207, 0.6856], ["O", 0.6762, 0.9752, 0.8242], ["O", 0.1881, 0.3701, 0.9607], ["Ta", 0.8524, 0.005, 0.9391], ["O", 0.2114, 0.8567, 0.9598], ["Ta", 0.7859, 0.7931, 0.6673], ["Ta", 0.9555, 0.2243, 0.8875], ["O", 0.868, 0.732, 0.6995], ["O", 0.0457, 0.1726, 0.8571], ["O", 0.8625, 0.1502, 0.9611], ["O", 0.5536, 0.3531, 0.7877], ["O", 0.8336, 0.1411, 0.6406], ["Ta", 0.4718, 0.2122, 0.8864], ["O", 0.9133, 0.8331, 0.786], ["O", 0.5047, 0.502, 0.9606], ["O", 0.9887, 0.9908, 0.9603], ["O", 0.9858, 0.1423, 0.791], ["O", 0.9162, 0.3805, 0.7927], ["Ta", 0.7242, 0.7207, 0.8772], ["O", 0.8086, 0.9814, 0.7452], ["O", 0.3062, 0.6627, 0.9622], ["O", 0.1829, 0.6662, 0.9152], ["O", 0.5088, 0.995, 0.9624], ["Er", 0.793, 0.421, 0.8551], ["Ta", 0.4556, 0.3852, 0.8165], ["Ta", 0.5782, 0.7707, 0.8127], ["O", 0.3236, 0.2176, 0.9621], ["Ta", 0.5719, 0.0659, 0.8268], ["O", 0.0467, 0.3803, 0.9112], ["Ta", 0.3837, 0.9307, 0.6685], ["Ta", 0.4453, 0.6349, 0.6658], ["O", 0.3624, 0.1307, 0.743], ["Ta", 0.151, 0.5139, 0.9417], ["Ta", 0.7522, 0.5038, 0.9317]]}, "definitions": "The barrier for holes is the channel's valence edge less the insulator's, and that for electrons is the insulator's conduction edge less the channel's. By our own rule, the glass's valence edge passes over one filled level for every 20 anions, which in oxides usually puts it 0.2 to 0.7 eV under the highest, and with nitrogen can put it further. Its conduction edge passes over up to as many empty levels that are spread over fewer than ten atoms.", "run_times": ["r²SCAN and HSE06 on the channel's crystal in our DFT code (4 atoms): 11 s on 16 vCPUs (Intel Xeon).", "melt, quench and vibrations of the glass with PET-MAD, 6 runs (102 atoms): 1,418 to 2,012 s each on 4 vCPUs (AMD EPYC).", "r²SCAN relaxation of the glass in our DFT code, 6 runs (102 atoms): 245 to 783 s each on 16 vCPUs (AMD EPYC, Intel Xeon).", "levels of the glass in our DFT code, once with HSE06 and twice with dielectric-dependent PBE0, 6 runs (102 atoms): 231 to 767 s each on 16 vCPUs (AMD EPYC, Intel Xeon).", "melt and quench of the insulator on the channel with PET-MAD, 10 runs (279 atoms): 890 to 1,611 s each on 16 vCPUs (AMD EPYC, Intel Xeon).", "r²SCAN relaxation of the stack in our DFT code, 10 runs (369 atoms): 392 to 779 s each on 16 vCPUs (AMD EPYC, Intel Xeon)."]}